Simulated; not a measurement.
{"formula": "Ni2Pt3O8", "space_group": "C2/m", "property": "refractive index and optical absorption", "method": {"name": "r²SCAN+U by independent particles, moved to HSE06's gap, without excitons, local fields, phonons or spin–orbit coupling", "program": "dft", "known_error": "We have no test on magnets, and in our tests on 54 other crystals with direct gaps over 1.2 eV, it missed the refractive index measured below the gap by 3% on average."}, "notes": ["In a magnet one shift for all transitions is crude, and those within an ion's own shell, which colour many such crystals, are missing. If p, d or f levels of Pt form a band edge, spin–orbit coupling mixes them, which can brighten a weak or forbidden transition, though not one that parity forbids, and can shrink the spread between polarisations.", "Spin–orbit coupling, which is left out, widens the band gap by an estimated 0.08 eV, and may move the onsets by as much.", "The onsets share the error of HSE06's gap. In our tests on 44 magnetic insulators of 3d metals, HSE06 missed the measured gap, mostly an edge of absorption, by 0.7 eV on average, and was usually too wide.", "Coordinates of k are in the reciprocal axes of the conventional cell.", "The remaining notes are on the crystal's structure and ground state.", "In our tests on oxides of divalent Mn or Ni, the gap in r²SCAN with a U was mostly too narrow, by up to 1.8 eV.", "r²SCAN+U can choose the wrong magnetic order, or give one to a crystal that really has none."], "values": {"refractive_index_at_long_wavelengths": 2.5, "electronic_permittivity": 6.23, "refractive_index_at_589_nm": 2.63, "refractive_index_at_589_nm_by_polarisation": {"at 3° from a": 2.48, "along b": 2.69, "nearly perpendicular to the ab plane": 2.72}, "birefringence_at_long_wavelengths": 0.214, "birefringence_at_589_nm": 0.245, "abbe_number": 13, "onset_of_direct_absorption_at_1_per_μm_eV": 2.97, "onset_above_band_gap_eV": 0.19, "onset_of_direct_absorption_at_10_per_μm_eV": 3.49, "direct_absorption_at_589_nm_per_μm": 0, "efficiency_of_an_ideal_solar_cell_0.5_μm_thick_by_direct_absorption_percent": 4.6}, "structure": {"cell": {"a": 9.309, "b": 6.033, "c": 5.273, "beta": 97.77}, "sites": [["Ni", "4i", 0.2978, 0, 0.9421], ["Pt", "2a", 0, 0, 0], ["Pt", "4h", 0, 0.2523, 0.5], ["O", "4i", 0.1078, 0, 0.355], ["O", "4i", 0.3894, 0, 0.6299], ["O", "8j", 0.1238, 0.2312, 0.8494]], "relaxed_in": "r²SCAN+U (U = 2.4 eV on Ni)", "starting_structure": "a calculated one from the Alexandria database"}, "ground_state": {"method": "r²SCAN+U", "program": "dft", "energy_above_hull_meV_per_atom": 52, "magnetic_order": "antiferromagnetic"}, "notes_on_the_results": {"notes": ["Every transition is moved up by 1.26 eV, which makes the least direct gap 2.90 eV, as in HSE06. The band gap in HSE06 is 2.78 eV, and without phonons nothing is absorbed between the two.", "The transition across r²SCAN+U's least direct gap, at the zone-boundary point k = (1, 0, −0.5), is forbidden or nearly so: its Kane energy 2|p|²/m is under 0.01 eV. The first transition at that point whose mean Kane energy is 1 eV or more lies 2.49 eV higher.", "Some polarisation reaches 1 per μm at 2.94 eV, and at 3.18 eV all of them do, a spread of 0.24 eV. The first polarisation lies at 47° from a and the last at 11° from c, 62° apart.", "Up to 10 eV, the mean ε₂, smoothed by 0.1 eV, has a peak of 8.1 at 5.3 eV.", "Sunlight (AM1.5G) offers 3.2 mA/cm² above the band gap of 2.78 eV, of which a film 500 nm thick on a mirror, with no reflection at its front, absorbs 2.0 by direct transitions. With only the radiative loss of a perfect absorber with that gap, a film's efficiency would be 4.6%."]}, "run_times": {"this_property": ["HSE06 single point with band energies (13 atoms, 50 k-points, bands at 5 k-points, spin-polarised): 49 s on 16 vCPUs (AMD EPYC).", "r²SCAN+U single point with independent-particle optics (13 atoms, 288 k-points, 129 bands, k·p interpolation between the k-points, spin-polarised): 95 s on 16 vCPUs (AMD EPYC).", "r²SCAN+U single point with independent-particle optics (13 atoms, 288 k-points, 1 k-point for the optics, 44 empty bands, spin-polarised): 73 s on 16 vCPUs (AMD EPYC).", "Together these used 58 vCPU-minutes."]}}